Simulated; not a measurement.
{"formula": "Ca(O2)Cl2", "space_group": "C2/m", "property": "refractive index and optical absorption", "method": {"name": "r²SCAN+rVV10 by independent particles, moved to HSE06's gap, without excitons, local fields, phonons or spin–orbit coupling", "program": "dft", "known_error": "We have no test on magnets, and in our tests on 54 other crystals with direct gaps over 1.2 eV, it missed the refractive index measured below the gap by 3% on average."}, "notes": ["In a magnet one shift for all transitions is crude, and those within an ion's own shell, which colour many such crystals, are missing. Local fields would lower the index and the absorption most for light polarised perpendicular to its layers. In our tests on four layered semiconductors, that index less the one within the layers was 0.2 to 0.6 too high, so a large birefringence may be half the real one, and a small one many times too small or of the wrong sign.", "Local fields, which are strong in an O–O pair, would lower the index most along its bond, and can halve the birefringence.", "The onsets share the error of HSE06's gap. We have no test on such magnets, and in our tests on 44 magnetic insulators of 3d metals HSE06 missed the measured gap by 0.7 eV on average.", "The remaining notes are on the crystal's structure and ground state.", "Where the moments lie on non-metals, the gap in r²SCAN+rVV10 can be far narrower than a hybrid functional's.", "r²SCAN+rVV10 can choose the wrong magnetic order, or give one to a crystal that really has none."], "caution": "Some of these results are doubtful; see the notes after them.", "structure": {"cell": {"a": 7.042, "b": 4.076, "c": 8.299, "beta": 98.73}, "sites": [["Ca", "2a", 0, 0, 0], ["Cl", "4i", 0.364, 0, 0.1711], ["O", "4i", 0.0776, 0, 0.4776]], "relaxed_in": "r²SCAN+rVV10", "starting_structure": "a calculated one from the Alexandria database"}, "values": {"refractive_index_at_long_wavelengths": 1.55, "electronic_permittivity": 2.39, "refractive_index_at_589_nm": 1.56, "refractive_index_at_589_nm_by_polarisation": {"at 22° from c": 1.51, "along b": 1.54, "at 14° from a": 1.63}, "birefringence_at_long_wavelengths": 0.117, "birefringence_at_589_nm": 0.122, "abbe_number": 56, "onset_of_direct_absorption_at_1_per_μm_eV": 5.09, "onset_above_band_gap_eV": 0.04, "onset_of_direct_absorption_at_10_per_μm_eV": 8.6, "direct_absorption_at_589_nm_per_μm": 0, "efficiency_of_an_ideal_solar_cell_0.5_μm_thick_by_direct_absorption_percent": 0.0}, "measured": ["Measured on Ca(ClO)2 (phase not stated): refractive index 1.69 (at 589 nm, along c).", "Measured on Ca(ClO)2 (phase not stated): refractive index 1.545 (at 589 nm, in the basal plane).", "Measured on Ca(OCl)2 (phase not stated): refractive index 1.555 (single crystal, at 589 nm, middle principal value).", "Measured on Ca(OCl)2 (phase not stated): refractive index 1.69 (single crystal, at 589 nm, greatest principal value)."], "ground_state": {"method": "r²SCAN+rVV10", "program": "dft", "energy_above_hull_meV_per_atom": 25, "magnetic_order": "antiferromagnetic"}, "notes_on_the_results": {"notes": ["Every transition is moved up by 1.90 eV, which makes the least direct gap 5.09 eV, as in HSE06. The band gap in HSE06 is 5.05 eV, and without phonons nothing is absorbed between the two.", "The transition across r²SCAN+rVV10's least direct gap is weak: its Kane energy 2|p|²/m is 0.02 eV, as a mean over polarisations. No transition at that point up to 3.0 eV higher has a mean Kane energy of 1 eV.", "Some polarisation reaches 1 per μm at 5.09 eV, but from 5.39 to 6.16 eV none does, and only at 6.36 eV do they all. The first polarisation lies along b and the last along b, 0° apart. In between, the strongest absorption falls back to 0.00 per μm, at 5.53 eV.", "Up to 12 eV, the mean ε₂, smoothed by 0.1 eV, has 5 peaks, of which the lowest in energy and the most prominent are 0.33 at 5.2 eV, 3.1 at 9.1 eV, 6.2 at 9.7 eV and 3.7 at 11.0 eV.", "A weaker band lies below the main absorption, and the onset at 1 per μm may be either's."]}, "run_times": {"this_property": ["HSE06 single point with band energies (10 atoms, 30 k-points, bands at 7 k-points, spin-polarised): 10 s on 16 vCPUs (Intel Xeon).", "r²SCAN+rVV10 single point with independent-particle optics (10 atoms, 180 k-points, 45-point k-mesh for the optics, 90 bands, k·p interpolation between the k-points, spin-polarised): 34 s on 16 vCPUs (Intel Xeon).", "r²SCAN+rVV10 single point with independent-particle optics (10 atoms, 180 k-points, 1 k-point for the optics, 30 empty bands, spin-polarised): 27 s on 16 vCPUs (Intel Xeon).", "Together these used 19 vCPU-minutes."]}}